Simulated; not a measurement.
{"formula": "SrPdIn6", "space_group": "P4/mmm", "property": "orbital make-up of the electronic states", "method": {"name": "r²SCAN, with Löwdin's projections of the states", "program": "our DFT code", "known_error": "In our tests on 61 crystals, our DFT code and VASP agreed within 0.05 eV on a centre and 1 point on a share nine times in ten, but another choice of orbitals often changes a share by 10 to 60% of itself, and typically moves a centre by 0.1 eV, or by 0.3 for an early metal's d and 0.7 for a metal's p."}, "notes": ["Our DFT code projects the states on free atoms' orbitals, made orthogonal by Löwdin's method, and our own script averages over energy, so counts and shares are approximate.", "A shell's centre is the mean energy of the middle 80% of its filled states, over all its element's atoms, and its marks are the means around their 10% and 90% points. Its count includes its share of the bonds, so a formally empty shell has one too.", "Energies are from the Fermi level, and states are counted down to −12 eV, or −17 for In 5s and In 5p. A shell may have gaps between its marks, so its centre is a mean and needn't be a level. Weight in a distant band can pull a mark far out, and the centre too.", "Densities of states are of both spins, and are converged to about 5%, except beside narrow peaks and in dips. Those at the Fermi level are averaged over about 0.1 eV, so beside a steep edge they take in its tail.", "The rest of the states lies in shells that aren't named, such as most elements' outer s, or in no orbital, as between the atoms. Most metals' empty p shells aren't projected on, so their neighbours' counts and shares take in part of that weight.", "The empty d shell of Sr is projected on for the shares, and not for the counts.", "The d shell of Sr is wide enough to take in part of the neighbours' states, so its weight at the Fermi level can be too high.", "These states are calculated without spin–orbit coupling, which would split In 5p."], "structure": {"cell": {"a": 4.744, "c": 9.228}, "sites": [["Sr", "1a", 0, 0, 0], ["Pd", "1b", 0, 0, 0.5], ["In", "2h", 0.5, 0.5, 0.1496], ["In", "4i", 0, 0.5, 0.3372]], "relaxed_in": "r²SCAN", "starting_structure": "a calculated one from the Alexandria database"}, "values": {"filled_shells": {"Pd 4d": {"electrons_per_atom": 9.3, "centre_eV": -3.38, "lower_mark_eV": -4.6, "upper_mark_eV": -2.2}, "In 5s": {"electrons_per_atom": 1.1, "centre_eV": -5.93, "lower_mark_eV": -8.7, "upper_mark_eV": -1.9}, "In 5p": {"electrons_per_atom": 2.2, "centre_eV": -3.13, "lower_mark_eV": -7.3, "upper_mark_eV": -0.7}}, "states_at_the_fermi_level_per_eV_per_atom": 0.31, "mean_states_per_eV_per_atom_in_ranges_from_the_fermi_level": {"−1.5 to 0 eV": 0.37, "−0.3 to 0 eV": 0.31, "0 to 0.3 eV": 0.35, "0 to 1.5 eV": 0.37}, "shares_at_the_fermi_level_percent": {"In 5p": 64, "In 5s": 15, "Sr 4d": 11, "Pd 4d": 5, "the rest": 4}, "states_at_the_fermi_level_per_eV_per_atom_of_its_element": {"Sr 4d": 0.28, "Pd 4d": 0.13, "In 5s": 0.064, "In 5p": 0.27}}, "ground_state": {"method": "r²SCAN", "program": "our DFT code", "energy_above_hull_meV_per_atom": 5, "magnetic_order": "none"}, "notes_on_the_results": {"notes": ["Within 1.5 eV of the Fermi level the density of states, per eV and atom and averaged over about 0.1 eV, is highest (0.52) at +1.30 eV. Within 1.5 eV of the Fermi level it is lowest (0.25) at +0.55 eV."]}, "run_times": {"this_property": ["Our DFT code, r²SCAN single point with density of states, 2 runs (8 atoms, 256 k-points, 1,372-point k-mesh for the density of states): 15 s each on 16 vCPUs (AMD EPYC).", "Of these, the runs added for the analysis of the shells (methods run: r²SCAN) used 4.0 vCPU-minutes.", "Of these, the runs added for the analysis of the Fermi level (methods run: r²SCAN) used 4.0 vCPU-minutes.", "A calculation may also rest on runs that weren't added for it."]}}